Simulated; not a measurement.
{"formula": "Hf2CoNi9", "space_group": "P4/mmm", "property": "magnetic moments under pressure", "method": {"name": "r²SCAN, from cells of slightly less and more volume with the shape and atoms relaxed, at 0 K", "program": "dft", "known_error": "In our tests of r²SCAN on three strongly magnetic metals, the net moment's fall with pressure was within 12% of the measured one in two of them, but three times too small in YFe₂, and in 29 crystals whose d ln m/d ln V was 1 or more, another meta-GGA found no magnetic order in half, and typically differed by a factor of two in the rest."}, "notes": ["The values leave out spin–orbit coupling.", "The remaining notes are on the crystal's structure and ground state.", "r²SCAN puts the magnetic metals Cr, Fe and Co too low in energy beside many of their compounds, so one that has been made can seem unstable, most of all where that element is among its competing phases.", "r²SCAN can give a metal moments that are too large, or that the real one lacks, and can choose the wrong order."], "caution": "Some of these results are doubtful; see the notes after them.", "values": {"log_moment_slope_with_log_volume": 0.61, "hydrostatic_bulk_modulus_GPa": 201}, "structure": {"cell": {"a": 3.648, "c": 10.806}, "sites": [["Hf", "2g", 0, 0, 0.3257], ["Co", "1a", 0, 0, 0], ["Ni", "1c", 0.5, 0.5, 0], ["Ni", "2e", 0, 0.5, 0.5], ["Ni", "2h", 0.5, 0.5, 0.3282], ["Ni", "4i", 0, 0.5, 0.1527]], "relaxed_in": "r²SCAN", "starting_structure": "a calculated one from the Alexandria database"}, "ground_state": {"method": "r²SCAN", "program": "dft", "energy_above_hull_meV_per_atom": 58, "magnetic_order": "ferromagnetic", "kind_of_order_is_decided_in_this_method": false}, "notes_on_the_results": {"notes": ["With 2% less and more volume (steps of 0.02 in ln V), and the shape and atoms relaxed, in the same magnetic order, the pressure changes by +4.20 and −3.83 GPa, which is a bulk modulus of 201 GPa. Each 1% of volume changes a by 0.33% and c by 0.34%.", "The integral of the spin density's size, which is 0.45 μB per atom, changes by −1.21% when squeezed and by +1.22% when stretched, so d ln m/d ln V is 0.61. The net moment changes by −0.014 and +0.013 μB per formula unit.", "Its elastic constants didn't settle whether the structure is mechanically stable, and these results are for it with its symmetry kept.", "The remaining notes are on the crystal's structure and ground state.", "The magnetic order is undecided, since the lowest states are too close to rank with confidence."]}, "run_times": {"this_property": ["r²SCAN relaxation in a fixed cell, 5 runs (12 atoms, 588 k-points, spin-polarised): from 34 s to 85 s (both of those: 3 steps) on 16 vCPUs (Intel Xeon), summing to 4.5 min."]}}